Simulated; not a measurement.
{"formula": "Pd12Cu6Sb", "space_group": "R-3", "property": "Bader charges", "method": {"name": "r²SCAN, with Bader's analysis of the density", "program": "our DFT code", "known_error": "In our tests on over 100 crystals, our DFT code's and VASP's mean charges of an element differed by 0.01 e in the median, and by about 0.3 e at most, in perchlorates, where our DFT code's match a calculation with all the electrons."}, "notes": ["A Bader charge is not an oxidation state: in a salt it's usually smaller, and in an alloy it also counts how the atoms share the space.", "Our own script averages the atoms' charges, and gives any maximum of the density on a bond between two like atoms of a non-metal or metalloid to those atoms.", "Electrons between the atoms, as in an electride, count as an atom's unless the density has a maximum there.", "The values leave out spin–orbit coupling."], "values": {"mean_charges_e": {"Pd": -0.19, "Cu": 0.25, "Sb": 0.74}, "mean_basin_volumes_Å3": {"Pd": 15.4, "Cu": 11.5, "Sb": 15.8}}, "structure": {"cell": {"a": 11.82, "c": 6.691}, "sites": [["Pd", "18f", 0.0131, 0.1422, 0.6627], ["Pd", "18f", 0.0652, 0.5598, 0.6715], ["Cu", "18f", 0.034, 0.2806, 0.3302], ["Sb", "3a", 0, 0, 0]], "relaxed_in": "r²SCAN", "starting_structure": "a calculated one from the Alexandria database"}, "ground_state": {"method": "r²SCAN", "program": "our DFT code", "energy_above_hull_meV_per_atom": 32, "magnetic_order": "none"}, "run_times": {"this_property": ["Our DFT code, r²SCAN single point with Bader charges (19 atoms, 392 k-points): 29 s on 16 vCPUs (Intel Xeon)."]}}